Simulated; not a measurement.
{"formula": "NiRhIr6", "space_group": "P4/mmm", "property": "magnetic ground state among collinear orders", "method": {"name": "r²SCAN", "program": "dft", "known_error": "On metals of V to Ni other than oxides and halides in our tests, it told rightly whether a magnet has a net moment or is an antiferromagnet in 82 of 96, made strong magnets' net moments 14% too large on average, and gave moments to 13 of 22 that have no magnetic order. Its competing phases and elements may have used any of our builds. Put on one zero, their energies agreed within 0.13 meV per atom in nine of ten, but about one magnetic run in fifty ended in another state."}, "notes": ["The moments are spins alone, and a site's is that within a sphere whose radius is about 0.4 of its atom's shortest bond.", "A label such as Ir1 counts that element's sites, in the structure's order.", "The values with spin–orbit coupling rest on a further run, with no atom moved and the spins started along c. All the others leave it out.", "Plain r²SCAN's moments in the antiferromagnetic metals that we tested were about right where the measured ones are large, but 1 to 2 μB too high where those are about 2 μB or less. Plain r²SCAN also gives moments, small or large, to many metals that have no magnetic order."], "caution": "Some of these results are doubtful; see the notes after them.", "values": {"magnetic_order": "antiferromagnetic", "kind_of_order_is_decided_in_this_method": true, "net_moment_μB_per_formula_unit": 0.0, "site_moments_μB": {"Ni": [0.87, -0.87], "Ir1": [0.42, -0.42], "Ir3": [0.24, -0.24]}, "with_spin_orbit": {"sizes_of_spin_moments_μB": {"Ni": 0.76, "Ir": {"from": 0.0, "to": 0.35}}}, "without_it_on_the_same_k_points": {"sizes_of_spin_moments_μB": {"Ni": 0.85, "Ir": {"from": 0.0, "to": 0.41}}}, "list_of_orders": [{"order": "the ground state's order (spins opposed in none of the Ni–Ni pairs at 3.81 Å and all at 7.58 Å)", "energy_meV_per_magnetic_atom": -24}, {"order": "parallel spins", "energy_meV_per_magnetic_atom": 0}, {"order": "spins opposed in all of the Ni–Ni pairs at 3.81 Å and none at 7.58 Å (no moment on Ir)", "energy_meV_per_magnetic_atom": 6.4}, {"order": "spins opposed in all of the Ni–Ni pairs at 3.81 Å and all at 7.58 Å (no moment on Ir)", "energy_meV_per_magnetic_atom": 12.4}]}, "structure": {"cell": {"a": 3.814, "c": 7.587}, "sites": [["Ni", "1a", 0, 0, 0], ["Rh", "1b", 0, 0, 0.5], ["Ir", "1c", 0.5, 0.5, 0], ["Ir", "1d", 0.5, 0.5, 0.5], ["Ir", "4i", 0, 0.5, 0.2477]], "relaxed_in": "r²SCAN", "starting_structure": "a calculated one from the Alexandria database"}, "ground_state": {"method": "r²SCAN", "program": "dft", "energy_above_hull_meV_per_atom": 50}, "notes_on_the_results": {"notes": ["By their coarse meshes of k-points, the list's energies can be several meV off.", "Spins are parallel out to 5.39 Å, and opposed in all of the Ni–Ni pairs at 7.59 Å and in none at 7.63 Å. The spins form alternating (001) layers, 7.6 Å apart.", "This is the lowest state found from 11 collinear starts. The list's distances and energies, per Ni, are from rougher runs with fewer k-points, on the structure relaxed from parallel spins. With the two compared states relaxed and with the full k-points, this state lies 28 meV per Ni below parallel spins. The list leaves out further states, from +20 up."]}}